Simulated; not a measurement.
{"material": "amorphous Hf₇₁Si₂₉ oxynitride with 43% N", "nominal_atomic_percent": {"Hf": 26.83, "N": 26.75, "O": 35.46, "Si": 10.96}, "how_its_cells_were_made": "The learned potential PET-MAD-S 1.6 cooled 6 melts of about 100 atoms (starting temperature 4200 to 4500 K) at 92 to 99 K/ps, with its pressure corrected to DFT's, to 45% of their starting temperature, and then to 300 K in a few ps. VASP, in r²SCAN+rVV10 without spin, then relaxed each glass's atoms and volume at 0 K. Springs kept the hot anions from pairing. So fast a quench leaves more disorder than a real glass has, and the composition may really crystallise or unmix.", "cell": "Number 4 of 6. One cell's values scatter about the glass's.", "atoms_in_the_cell": {"Hf": 26, "N": 26, "O": 35, "Si": 11}, "structure": {"method": "A learned potential's quench, last relaxed in r²SCAN+rVV10 by our DFT code.", "cubic_cell_side_angstrom": 10.649, "positions_angstrom": {"Hf": [[2.33, 2.62, 1.51], [5.27, 3.76, 2.87], [0.41, 2.38, 9.71], [8.1, 8.28, 0.83], [0.2, 1.98, 3.97], [2.58, 9.41, 7.59], [8.17, 3.36, 5.08], [7.01, 7.44, 3.72], [9.35, 10.62, 7.16], [5.25, 7.22, 7.67], [3.81, 8.94, 10.55], [0.15, 4.43, 7.01], [2.82, 6.87, 2.33], [2.32, 6.66, 6.22], [0.02, 5.42, 0.54], [4.59, 4.25, 6.72], [10.48, 5.88, 4.11], [3.71, 1.45, 4.87], [0.81, 9.71, 2.16], [6.53, 1.67, 7.38], [2.73, 5.64, 9.3], [5.71, 3.5, 9.76], [3.53, 1.28, 8.96], [9.04, 7.36, 6.71], [0.22, 8.26, 9.75], [5.79, 6.26, 0.05]], "N": [[2.07, 5.99, 4.2], [6.0, 8.08, 9.73], [2.04, 9.29, 9.65], [7.1, 6.49, 1.67], [1.69, 4.09, 0.04], [4.06, 1.95, 2.64], [1.44, 3.48, 3.13], [7.03, 4.59, 3.64], [2.99, 0.77, 6.99], [2.7, 8.96, 1.96], [4.74, 10.32, 9.18], [0.24, 6.38, 6.34], [0.95, 2.59, 7.87], [4.85, 5.33, 8.82], [10.17, 3.96, 5.16], [4.02, 10.12, 4.23], [9.62, 5.35, 2.35], [9.53, 9.13, 5.78], [10.0, 9.52, 0.65], [4.94, 10.11, 1.44], [4.71, 2.68, 8.14], [8.8, 2.18, 3.53], [7.4, 2.72, 8.95], [3.08, 7.38, 8.07], [3.94, 3.66, 4.76], [7.53, 10.09, 10.51]], "O": [[9.06, 1.46, 0.93], [5.34, 4.39, 0.94], [8.63, 6.69, 4.74], [6.36, 3.48, 6.2], [1.18, 6.89, 1.28], [0.8, 6.32, 9.33], [8.86, 4.72, 7.58], [1.85, 2.01, 5.27], [4.75, 7.76, 2.97], [8.03, 8.73, 2.72], [9.73, 3.99, 9.86], [6.52, 1.78, 2.09], [0.63, 10.44, 4.06], [2.06, 1.45, 10.38], [7.18, 10.34, 7.92], [0.98, 1.14, 2.07], [1.71, 8.65, 5.81], [3.58, 4.88, 2.52], [0.77, 10.48, 7.52], [6.44, 8.91, 4.9], [0.32, 8.07, 3.61], [4.58, 8.99, 6.69], [3.74, 6.79, 0.34], [4.77, 1.9, 0.1], [9.39, 6.98, 10.63], [7.91, 3.69, 1.29], [8.18, 1.65, 6.34], [5.48, 0.74, 5.79], [4.51, 6.17, 6.07], [9.58, 8.63, 8.32], [10.45, 1.21, 5.93], [7.12, 7.11, 7.09], [2.38, 4.85, 7.31], [7.28, 5.17, 9.76], [9.72, 0.78, 9.26]], "Si": [[5.2, 9.78, 5.41], [7.95, 5.06, 2.23], [1.3, 1.3, 6.76], [0.32, 9.06, 4.93], [6.39, 9.76, 9.3], [2.65, 4.41, 3.86], [5.09, 1.11, 1.53], [8.3, 4.14, 9.02], [8.12, 2.23, 2.01], [9.04, 0.15, 10.61], [4.18, 9.34, 2.76]]}}, "density": {"method": "The volume that VASP's r²SCAN+rVV10 gave after the learned potential's quench.", "known_error": "It was 4% from the measured density (root mean square) in 45 oxide glasses and dense films.", "g_per_cm3": 8.08}, "thermal_conductivity": {"method": "Calculated by the harmonic theory of Allen and Feldman, in r²SCAN+rVV10 without spin, by our plane-wave PAW DFT code. That relaxed the cell's atoms again at its volume, to 0.003 eV/Å, and found its force constants by perturbation theory, at 500 eV and Γ. They were interpolated to 4×4×4 wavevectors, with the long-ranged forces of the Born charges. A mode's diffusivity sums its couplings to the others by the heat flux, and we gave that sum's delta function a Gaussian's standard deviation of 1.3 meV, which is four spacings of the lower half of the modes. The modes have Bose–Einstein statistics, and the structure is frozen at every temperature. Anharmonicity, the long free paths of sound waves, any electrons' heat and a film's interfaces are left out.", "known_error": "It usually reads low, and it failed its check on films. For about 55 bulk oxide glasses at room temperature, it gave a median 0.8 of the measured value, and 0.65 to 1.1 for eight in ten. About a quarter of those were measured as diffusivities, which we multiplied by our own heat capacities. For 19 oxide and nitride films the median was 0.8 too, but that range was 0.5 to 1.6, and it predicted the changes between one laboratory's films no better than assuming none. In–Zn and In–Ga–Zn oxides read 0.45 to 0.75, and no oxide of Hf or Zr could be checked. Other temperatures are nearly unchecked, and the cold values can be much lower still, as Si₃N₄'s was at 100 K.", "at_300_k_w_per_m_k": 0.719, "along_x_y_and_z_at_300_k_w_per_m_k": [0.731, 0.709, 0.716], "by_temperature_w_per_m_k": {"100 K": 0.355, "150 K": 0.481, "200 K": 0.582, "250 K": 0.66, "300 K": 0.719, "400 K": 0.796, "500 K": 0.842, "600 K": 0.87}}, "dielectric_response": {"method": "Perturbation theory in r²SCAN+rVV10 by our DFT code, on a shifted 2×2×2 mesh, with the ions' part from the harmonic modes at Γ. One soft mode can dominate that part in a cell.", "known_error": "These weren't themselves checked against measurements. In 356 oxide cells both constants were a median 2% above those of a method in VASP, whose static constant erred by about 25% against measured oxides. That one was 1.6 to 1.8 times too high for five of nine films with much La or Zr, and only 0.4 to 0.6 of the four highest measured constants, those of Nb₂O₅, SrTa₂O₆, LaLuO₃ and a bismuth borate.", "electronic_dielectric_constant": 4.98, "static_dielectric_constant": 19.4, "mean_born_charges_e": {"Hf": 4.78, "N": -2.97, "O": -2.45, "Si": 3.52}}, "run_times": ["r²SCAN+rVV10 relaxation, perturbation theory with a field and Allen–Feldman sums in our DFT code (98 atoms): 751 s on 16 vCPUs (AMD EPYC)."]}